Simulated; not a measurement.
{"formula": "Ti3Se4", "space_group": "P6_3/m", "property": "phonon spectrum", "method": {"name": "harmonic phonons by finite displacements in r²SCAN", "program": "The DFT code for the forces and phonopy 4.13 for the interpolation, with our own scripts for the force constants and sums", "known_error": "Our tests against measurement had no spectrum whose electrons changed their state."}, "notes": ["Those differ slightly, which adds to the error of any difference between the runs, and can by itself fail a check.", "The remaining notes are on the crystal's structure and ground state.", "Without a U, r²SCAN can turn an insulating sulfide or selenide with moments into a metal, as r²SCAN did GaV₄S₈ in our tests, though most such metals had no gap in HSE06 either."], "caution": "Some of these results are doubtful; see the notes after them.", "values": {"has_imaginary_modes": null, "highest_frequency_cm-1": null, "mean_frequency_cm-1": null, "zero_point_energy_meV_per_atom": null, "vibrational_entropy_J_per_K_mol_atoms": null, "isochoric_heat_capacity_J_per_K_mol_atoms": null}, "structure": {"cell": {"a": 9.889, "c": 3.606}, "sites": [["Ti", "6h", 0.4881, 0.1279, 0.25], ["Se", "2c", "1/3", "2/3", 0.25], ["Se", "6h", 0.3506, 0.3018, 0.25]], "relaxed_in": "r²SCAN", "starting_structure": "a calculated one from the Materials Project"}, "ground_state": {"method": "r²SCAN", "program": "dft", "energy_above_hull_meV_per_atom": 0, "magnetic_order": "ferrimagnetic", "kind_of_order_is_decided_in_this_method": false}, "notes_on_the_results": {"notes": ["The spectrum isn't settled, since shifts of the atoms by about 0.003 Å changed the energy or the moments by more than harmonic forces allow.", "So the following numbers, which the forces give all the same, don't count as values. They may be far off, and show neither that the crystal is stable nor that it would distort. They were found by frozen waves at 8 distinct wavevectors, interpolated by phonopy from a superlattice that is at least 7 Å across. Its magnetic state has less symmetry than its space group, as has any distortion that comes with it, which can split modes, and where it makes two kinds of one named point, the softer is listed. The lowest mode is 287i cm⁻¹ at L.", "At Γ the optical modes are at 79, 103, 105, 107, 107, 112, 115, 118, 119, 119, 122, 126, 133, 154, 166, 168, 185, 194, 199, 200, 200, 224, 235, 239, 240, 241, 244, 245, 247, 247, 251, 254, 265, 270, 278, 282, 302, 305 and 309 cm⁻¹. The whole spectrum's top is 310 cm⁻¹.", "On the zone's boundary, where a wave doubles the cell, the lowest mode at each point is 287i cm⁻¹ at L, 259i cm⁻¹ at A and 35 cm⁻¹ at M.", "With every imaginary mode, which is 3.8% of all, taken as a real one of the same size, the sums over the zone give a mean frequency of 189 cm⁻¹, a zero-point energy of 35.1 meV per atom, and at 298 K an entropy of 30.3 and a heat capacity of 23.1 J/(K·mol of atoms).", "The remaining notes are on the crystal's structure and ground state.", "Only some starts reach its moments, and DFT often gives such a metal moments that the real one lacks, so this one's may not be real.", "In its magnetic order, a distortion strains the crystal by up to 0.3% and shifts atoms by up to 0.02 Å, which is averaged out in the structure that is given."]}, "run_times": {"this_property": ["r²SCAN single point, 112 runs (spin-polarised): from 50 s (14 atoms, 160 k-points) to 7.5 min (28 atoms, 80 k-points) on 16 vCPUs, summing to 7.0 h.", "r²SCAN single point (28 atoms, 80 k-points, spin-polarised): 8.1 min on 32 vCPUs (Intel Xeon).", "r²SCAN single point (28 atoms, 80 k-points, spin-polarised): 36 min on 32 vCPUs (Intel Xeon).", "r²SCAN single point (28 atoms, 80 k-points, spin-polarised): 19 min on 16 vCPUs (AMD EPYC).", "phonopy, phonon spectrum and thermal properties from given force constants (14 atoms): 2 s on 4 vCPUs (Intel Xeon).", "Together these used 141 vCPU-hours."]}}